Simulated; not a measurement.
{"formula": "NaBa3NbO6", "space_group": "R-3c", "property": "electric field gradients and quadrupole couplings", "method": {"name": "r²SCAN", "program": "dft", "known_error": "In our tests on 74 crystals, 83 quadrupole couplings of various elements lay typically 10% from the measured ones, and within 25% four times in five, though small ones can be far off."}, "notes": ["The gradients are for atoms at rest. Vzz is the tensor's principal value of largest size. A coupling is the size of eQVzz/h, for the isotope's tabulated quadrupole moment Q (Stone, IAEA, INDC(NDS)-0833, 2021).", "The remaining notes are on the crystal's structure and ground state.", "In a wide-gap oxide of Ti, V, Nb, Ta, Mo or W, the gap in r²SCAN is typically 0 to 15% below the measured edge of absorption, by our tests."], "structure": {"cell": {"a": 10.29, "c": 11.934}, "sites": [["Na", "6a", 0, 0, 0.25], ["Ba", "18e", 0.3525, 0, 0.25], ["Nb", "6b", 0, 0, 0], ["O", "36f", 0.0204, 0.1688, 0.4019]], "relaxed_in": "r²SCAN", "starting_structure": "a calculated one from the Materials Project"}, "values": {"sites": {"Na": {"Vzz_1e21_V_per_m2": -1.68, "asymmetry": 0.0, "Vzz_axis": "along c", "isotope": "23Na", "quadrupole_coupling_size_MHz": 4.23, "highest_NQR_line_MHz": 2.12}, "Ba": {"Vzz_1e21_V_per_m2": -12.4, "asymmetry": 0.59, "isotope": "137Ba", "quadrupole_coupling_size_MHz": 70.8, "highest_NQR_line_MHz": 37.4}, "Nb": {"Vzz_1e21_V_per_m2": -0.171, "asymmetry": 0.0, "isotope": "93Nb", "quadrupole_coupling_size_MHz": 1.33, "highest_NQR_line_MHz": 0.221}, "O": {"Vzz_1e21_V_per_m2": -0.64, "asymmetry": 0.69, "isotope": "17O", "quadrupole_coupling_size_MHz": 0.394, "highest_NQR_line_MHz": 0.11}}}, "ground_state": {"method": "r²SCAN", "program": "dft", "energy_above_hull_meV_per_atom": 0, "magnetic_order": "none"}, "run_times": {"this_property": ["r²SCAN single point with electric field gradients (22 atoms, 112 k-points): 14 s on 4 vCPUs (AMD EPYC)."]}}